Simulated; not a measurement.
{"formula": "CePtSi", "space_group": "I4_1md", "property": "magnetic ground state among collinear orders", "method": {"name": "r²SCAN", "program": "dft", "known_error": "On compounds of Ce, Yb and the actinides in our tests, it told rightly whether a magnet has a net moment or is an antiferromagnet in 29 of 41, and gave moments to 30 of 43 that have no magnetic order."}, "notes": ["The moments are spins alone, and a site's is that within a sphere whose radius is about 0.4 of its atom's shortest bond.", "The values with spin–orbit coupling rest on a further run, with no atom moved and the spins started along c. All the others leave it out. A small change in Ce's spin doesn't show that the coupling matters little.", "r²SCAN leaves the 4f electron of trivalent Ce at the Fermi level, which can make an insulator a metal. A partly filled 4f shell has several states in r²SCAN, and a calculation can end in one that is up to 0.1 eV per atom above the lowest.", "r²SCAN can give a metal moments that are too large, or that the real one lacks, and can choose the wrong order.", "The moment on Ce is the spin alone, without the orbital moment, which opposes the spin and is usually larger."], "caution": "Some of these results are doubtful; see the notes after them.", "values": {"magnetic_order": "antiferromagnetic", "kind_of_order_is_decided_in_this_method": false, "net_moment_μB_per_formula_unit": 0.0, "site_moments_μB": {"Ce": [0.86, -0.86]}, "with_spin_orbit": {"sizes_of_spin_moments_μB": {"Ce": 0.83}}, "without_it_on_the_same_k_points": {"sizes_of_spin_moments_μB": {"Ce": 0.86}}, "list_of_orders_from_another_structure_or_filling": [{"order": "the ground state's order (spins opposed in half of the Ce–Ce pairs at 4.17 Å and half at 4.20 Å)", "energy_meV_per_magnetic_atom": -20}, {"order": "spins opposed in all of the Ce–Ce pairs at 4.17 Å and half at 4.20 Å", "energy_meV_per_magnetic_atom": -18.4}, {"order": "spins opposed in half of the Ce–Ce pairs at 4.17 Å and 1/4 at 4.20 Å", "energy_meV_per_magnetic_atom": -18.2}, {"order": "spins opposed in half of the Ce–Ce pairs at 4.17 Å and 3/4 at 4.20 Å", "energy_meV_per_magnetic_atom": -18.2}, {"order": "parallel spins", "energy_meV_per_magnetic_atom": 0}]}, "structure": {"cell": {"a": 4.195, "c": 14.569}, "sites": [["Ce", "4a", 0, 0, 0], ["Pt", "4a", 0, 0, 0.4127], ["Si", "4a", 0, 0, 0.5799]], "relaxed_in": "r²SCAN", "starting_structure": "a calculated one from the Materials Project"}, "measured": ["Measurements find no magnetic order, down to 0.07 K, from resistivity, susceptibility and heat capacity, on a polycrystal (Lee and Shelton, Physical Review B, 1987)."], "ground_state": {"method": "r²SCAN", "program": "dft", "energy_above_hull_meV_per_atom": 0}, "notes_on_the_results": {"notes": ["By their coarse meshes of k-points, the list's energies can be several meV off.", "The runs in the list of orders had another structure, spin state or filling of the orbitals than the ground state, so their energies don't measure the coupling of its spins.", "The magnetic order is undecided, since the lowest states are too close to rank with confidence. One of them has a net moment of 0.9 μB per formula unit, and the values are for another. Spins are opposed in half of the Ce–Ce pairs at 4.20 Å and in 2/3 at 5.94 Å.", "This is the lowest state found from nine collinear starts. The list's distances and energies, per Ce, are from rougher runs with fewer k-points, on the structure to which parallel spins first relaxed. With the two compared states relaxed and with the full k-points, this state lies 0.6 meV per Ce below parallel spins. The list leaves out further states, from +0.3 up.", "Parallel spins gain 23 meV per Ce by a distortion that changes the crystal's symmetry, to which an opposed order led, and the comparison allows for that. Much of that gain may come from another filling of the f orbitals, and not from the atoms' moves."]}}